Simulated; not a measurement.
{"series": "Cu(acac)* → Cu* + acac* (acac is acetylacetonate, C5H7O2), on the clean faces of conductors", "what_changes": "the face", "about": "These values are gathered from the members' own records, and the series may have further members that aren't given here. A pair of members is compared in the methods that have both. The methods disagree on it if two put it in opposite orders, each by more than any stated margin, and it's otherwise too close to tell if one is within that margin. Signs are counted likewise. A percentage is null where the mean size is within the margin. Agreement between methods doesn't show that they're right.", "quantities": [{"quantity": "the reaction's energy, in eV", "methods_and_checks": ["Plane-wave PAW DFT. rev-vdW-DF2 made the structures and vibrations, from starts that learned potentials proposed, and r²SCAN+rVV10, optB88-vdW and RPBE are single points on those structures. optB88-vdW is close kin to rev-vdW-DF2, so their agreement shows little, and RPBE has no dispersion, so it binds large fragments too weakly. A star marks what is adsorbed. Each fragment is alone in its cell on a clean face, where a film that grows is crowded and rough. Energies are electronic, with no zero-point energy unless they say so. Against 9 binding energies of H, O and small molecules on Ru, Rh and Ir, derived from measurements, the mean absolute error was 0.33 eV (29% of the mean size) in rev-vdW-DF2, 0.49 (43%) in r²SCAN+rVV10, 0.33 (29%) in optB88-vdW and 0.29 (25%) in RPBE. In rev-vdW-DF2, all of them were too strong. RPBE's error is mostly that of NH₃ and two alkanes, which it binds too weakly or not at all. In rev-vdW-DF2, 7 differences between them of over 0.2 eV (0.61 on average) were 25% off, and 100% had the right sign. So rev-vdW-DF2 missed our pass mark (0.2 eV and 25%, with differences under 50% off and 85% right in sign). Trends between faces are barely tested. No measured case had a halogen, a precursor or a large ligand, or was on Mo or a compound. In all 26 whole reactions that were checked against tabulated enthalpies (of metal halides, carbonyls and RuO₄), all four methods put the way from the gaseous precursor to the film too far uphill, by a mean 1.6 to 1.9 eV a molecule (47% to 57% of the mean size). Their spread doesn't show this error, and how it's shared among the steps is unknown."], "members": [{"member": "Cu(111)", "rev-vdW-DF2": 0.57, "r²SCAN+rVV10": 0.52, "optB88-vdW": 0.53, "RPBE": 0.96}, {"member": "η₂-CuAl(001)", "rev-vdW-DF2": 0.08, "r²SCAN+rVV10": 0.22, "optB88-vdW": 0.07, "RPBE": -0.35}, {"member": "θ-CuAl₂(001)", "note": "Cu(acac)* moves distant atoms of the slab by up to 0.51 Å, so its energy may include a change of the face itself. Cu* moves distant atoms of the slab by up to 0.63 Å, so its energy may include a change of the face itself. acac* moves an atom of the slab by 0.8 Å, so it doesn't simply lie on the face as that was cut.", "rev-vdW-DF2": -0.25, "r²SCAN+rVV10": -0.4, "optB88-vdW": -0.21, "RPBE": -0.21}, {"member": "θ-CuAl₂(101)", "rev-vdW-DF2": -0.21, "r²SCAN+rVV10": -0.2, "optB88-vdW": -0.21, "RPBE": -0.24}], "agreement": {"margin": 0.05, "all methods but RPBE": {"on_each_member's_sign": {"agree": 4, "disagree": 0}, "on_each_pair's_order": {"agree": 5, "disagree": 0, "too_close_to_tell": 1}}, "all methods": {"on_each_member's_sign": {"agree": 3, "disagree": 1}, "on_each_pair's_order": {"agree": 3, "disagree": 2, "too_close_to_tell": 1}}, "r²SCAN+rVV10 against rev-vdW-DF2": {"on_each_member's_sign": {"agree": 4, "disagree": 0}, "on_each_pair's_order": {"agree": 5, "disagree": 0, "too_close_to_tell": 1}, "mean_difference": -0.0125, "mean_absolute_difference_as_percent_of_the_mean_size": 31.5, "mean_absolute_difference_in_changes_between_members_as_percent_of_their_mean_size": 33.8}, "optB88-vdW against rev-vdW-DF2": {"on_each_member's_sign": {"agree": 4, "disagree": 0}, "on_each_pair's_order": {"agree": 5, "disagree": 0, "too_close_to_tell": 1}, "mean_difference": -0.0025, "mean_absolute_difference_as_percent_of_the_mean_size": 8.1, "mean_absolute_difference_in_changes_between_members_as_percent_of_their_mean_size": 9.1}, "RPBE against rev-vdW-DF2": {"on_each_member's_sign": {"agree": 3, "disagree": 1}, "on_each_pair's_order": {"agree": 3, "disagree": 2, "too_close_to_tell": 1}, "mean_difference": -0.0075, "mean_absolute_difference_as_percent_of_the_mean_size": 80.2, "mean_absolute_difference_in_changes_between_members_as_percent_of_their_mean_size": 92.0}}}, {"quantity": "the barrier, as the rise from the reactants to the highest of them, the top and the products, in eV", "methods_and_checks": ["Plane-wave PAW DFT. rev-vdW-DF2 made the structures and vibrations, from starts that learned potentials proposed, and r²SCAN+rVV10, optB88-vdW and RPBE are single points on those structures. optB88-vdW is close kin to rev-vdW-DF2, so their agreement shows little, and RPBE has no dispersion, so it binds large fragments too weakly. A star marks what is adsorbed. Each fragment is alone in its cell on a clean face, where a film that grows is crowded and rough. Energies are electronic, with no zero-point energy unless they say so. Against 15 barriers of small molecules on Ru, Rh, Ir and NiAl, derived from measurements (three are those of functionals that match molecular beams, one of them RPBE), the mean absolute error was 0.41 eV (46% of the mean size) in rev-vdW-DF2, 0.50 (55%) in r²SCAN+rVV10, 0.35 (39%) in optB88-vdW and 0.16 (18%) in RPBE. On average rev-vdW-DF2 put the 7 from the gas 0.56 eV (77%) too low, the 5 splittings on the surface 0.29 eV (31%) too low and the 3 recombinations 0.28 eV (22%) too high. In rev-vdW-DF2, 29 differences between them of over 0.2 eV (0.87 on average) were 58% off, and 86% had the right sign. So rev-vdW-DF2 missed our pass mark (0.2 eV and 25%, with differences under 50% off and 85% right in sign). RPBE met it. Trends between faces are barely tested. No measured case had a halogen, a precursor or a large ligand, or was on Mo or a silicide. In all 26 whole reactions that were checked against tabulated enthalpies (of metal halides, carbonyls and RuO₄), all four methods put the way from the gaseous precursor to the film too far uphill, by a mean 1.6 to 1.9 eV a molecule (47% to 57% of the mean size). Their spread doesn't show this error, and how it's shared among the steps is unknown."], "members": [{"member": "Cu(111)", "rev-vdW-DF2": 0.67, "r²SCAN+rVV10": 0.65, "optB88-vdW": 0.62, "RPBE": 1.08}, {"member": "η₂-CuAl(001)", "rev-vdW-DF2": 0.61, "r²SCAN+rVV10": 0.72, "optB88-vdW": 0.62, "RPBE": 0.17}, {"member": "θ-CuAl₂(001)", "note": "Cu(acac)* moves distant atoms of the slab by up to 0.51 Å, so its energy may include a change of the face itself. Cu* moves distant atoms of the slab by up to 0.63 Å, so its energy may include a change of the face itself. acac* moves an atom of the slab by 0.8 Å, so it doesn't simply lie on the face as that was cut. On a rigid slab the saddle has no imaginary mode, so its lowest one is left out of the rates.", "rev-vdW-DF2": 0.25, "r²SCAN+rVV10": 0.32, "optB88-vdW": 0.32, "RPBE": 0.23}, {"member": "θ-CuAl₂(101)", "note": "On the lowest proposed path DFT found no saddle, and its start relaxed straight to the products. The top moves an atom of the slab by 0.83 Å, so it doesn't simply lie on the face as that was cut.", "rev-vdW-DF2": 0.0, "r²SCAN+rVV10": 0.0, "optB88-vdW": 0.0, "RPBE": 0.0}], "agreement": {"margin": 0.05, "all methods but RPBE": {"on_each_member's_sign": {"agree": 3, "disagree": 0, "too_close_to_tell": 1}, "on_each_pair's_order": {"agree": 5, "disagree": 1}}, "all methods": {"on_each_member's_sign": {"agree": 3, "disagree": 0, "too_close_to_tell": 1}, "on_each_pair's_order": {"agree": 4, "disagree": 2}}, "r²SCAN+rVV10 against rev-vdW-DF2": {"on_each_member's_sign": {"agree": 3, "disagree": 0, "too_close_to_tell": 1}, "on_each_pair's_order": {"agree": 5, "disagree": 1}, "mean_difference": 0.04, "mean_absolute_difference_as_percent_of_the_mean_size": 13.1, "mean_absolute_difference_in_changes_between_members_as_percent_of_their_mean_size": 19.4}, "optB88-vdW against rev-vdW-DF2": {"on_each_member's_sign": {"agree": 3, "disagree": 0, "too_close_to_tell": 1}, "on_each_pair's_order": {"agree": 5, "disagree": 0, "too_close_to_tell": 1}, "mean_difference": 0.0075, "mean_absolute_difference_as_percent_of_the_mean_size": 8.5, "mean_absolute_difference_in_changes_between_members_as_percent_of_their_mean_size": 15.6}, "RPBE against rev-vdW-DF2": {"on_each_member's_sign": {"agree": 3, "disagree": 0, "too_close_to_tell": 1}, "on_each_pair's_order": {"agree": 5, "disagree": 1}, "mean_difference": -0.0125, "mean_absolute_difference_as_percent_of_the_mean_size": 56.9, "mean_absolute_difference_in_changes_between_members_as_percent_of_their_mean_size": 108.4}}}]}